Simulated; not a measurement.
{"formula": "RbSbS2", "space_group": "P-1", "property": "spin–orbit splittings at the band edges", "method": {"name": "r²SCAN with spin–orbit coupling", "program": "dft", "known_error": "In our tests on 11 semiconductors with no atom heavier than tellurium, r²SCAN's split-off energies were typically 5% under the measured ones (in Carrier and Wei, arXiv:cond-mat/0403409), while its gaps are usually too narrow, and its spin splittings have had only one test against measurement (Sakano et al., arXiv:1205.3005)."}, "notes": ["The bands, and so the gap, were made self-consistent with spin–orbit coupling, with no atom moved.", "The crystal has an inversion, which with time reversal keeps every level twofold, so no band's spins are split.", "Coordinates of k are in the reciprocal axes of the conventional cell.", "The remaining notes are on the crystal's structure and ground state.", "A measured crystal that otherwise matches it is reported with a distortion to a lower symmetry, which the calculated one lacks.", "The gap in r²SCAN+rVV10 is typically 20 to 30% too narrow, by our tests."], "caution": "The crystal's structure or ground state is in some doubt; see the notes after the results.", "structure": {"cell": {"a": 6.449, "b": 6.466, "c": 12.098, "alpha": 101.12, "beta": 99.45, "gamma": 103.98}, "sites": [["Rb", "2i", 0.1703, 0.436, 0.3467], ["Rb", "2i", 0.2116, 0.8905, 0.078], ["Sb", "2i", 0.2848, 0.9875, 0.5871], ["Sb", "2i", 0.3054, 0.4164, 0.8462], ["S", "2i", 0.2614, 0.0236, 0.8179], ["S", "2i", 0.2918, 0.3752, 0.6239], ["S", "2i", 0.3053, 0.4224, 0.0921], ["S", "2i", 0.328, 0.983, 0.3666]], "relaxed_in": "r²SCAN+rVV10", "starting_structure": "a measured one from the Crystallography Open Database"}, "values": {"r²SCAN_gap_without_the_coupling_eV": 2.18, "r²SCAN_gap_with_the_coupling_eV": 2.16, "valence_top_at": "zone-boundary point k = (0.5, 0, 0)", "conduction_bottom_at": "near k = (0.17, −0.48, 0.19)", "valence_spin_splitting_meV": 0, "valence_spin_splitting_coefficient_α_eV_Å": 0, "conduction_spin_splitting_meV": 0, "conduction_spin_splitting_coefficient_α_eV_Å": 0}, "ground_state": {"method": "r²SCAN+rVV10", "program": "dft", "energy_above_hull_meV_per_atom": 0, "magnetic_order": "none"}, "notes_on_the_results": {"notes": ["Without the coupling, neither edge is a threefold level that lies clear of the other bands, so no split-off energy is given.", "The remaining notes are on the crystal's structure and ground state.", "The crystal's relaxation began in space group P1 with 16 atoms in the primitive cell, and ended within 0.03 Å of the higher symmetry of space group P-1.", "Only estimates put some other structures of this formula higher, so one may still be lower. They rest partly on a stored DFT result in the DFT code's r²SCAN, shifted by a fit to the scale of the DFT code's r²SCAN+rVV10, and partly on a structure that a learned potential relaxed, and DFT didn't."]}, "run_times": {"this_property": ["r²SCAN single point (16 atoms, 24 k-points): 19 s on 4 vCPUs (AMD EPYC).", "r²SCAN single point (16 atoms, 100 k-points): 20 s on 16 vCPUs (AMD EPYC).", "r²SCAN single point with band energies, 3 runs (16 atoms, 24 k-points): from 9 s (bands at 15 k-points) to 21 s (bands at 109 k-points) on 16 vCPUs (AMD EPYC), summing to 49 s.", "r²SCAN+SOC single point with band energies (16 atoms, 24 k-points, with a search for the band edges over many further k-points): 68 s on 16 vCPUs (AMD EPYC).", "Together these used 38 vCPU-minutes."]}}